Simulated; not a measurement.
{"subject": "a clean grain boundary", "material": "Ru (hcp)", "boundary": "(1 1 -2 12)[1-100] symmetric tilt boundary", "method": "Plane-wave PAW DFT in our DFT code, at 0 K, without vibrations or spin–orbit coupling. The cell is a periodic bicrystal of 160 atoms, with two equivalent boundaries about 14 Å apart. r²SCAN relaxed its atoms (to 0.01 eV/Å, from a shaken start in place of the program's test for saddles) and its third vector, with the other two held at r²SCAN's bulk lattice. The boundary's energy is the bicrystal's excess over the perfect crystal, on the same k-points in the plane. The work of separation is the energy to part one boundary into two faces in the same repeat, so it has no plastic work and no larger reconstruction. The faces are as the cut leaves them, and may keep part of the boundary. r²SCAN relaxed the faces on a coarser mesh, and their energy is on the bicrystal's. The values in PBEsol and RPBE are single points on r²SCAN's structures, scaled evenly to each method's own bulk volume. The bicrystal's mesh has 48 k-points, a Gaussian smearing of 0.15 eV is extrapolated to none, and the smooth cutoff's middle is 450 eV in r²SCAN, 450 eV in PBEsol and 450 eV in RPBE. The search for lower electronic states was on for these energies.", "search": "Potentials only proposed the structures. 3,436 trials, many with annealing, varied the grains' slide and the boundary's number of atoms, in one coincidence cell alone. Most ran on the learned potential NEP89, and the learned potential PET-MAD ranked the best. The first two searches, which were independent, ended on the same energy. r²SCAN relaxed 3 candidates, and this is the lowest that ended soundly, or the simplest within 0.003 J/m² plus 0.7% of it. The cut is the weakest that the potential found among 116 flat and wavy ones, with the two weakest compared in r²SCAN.", "lab_check": "This sort missed its lab check, of clean boundaries in metals. The median of three of our higher-energy boundaries stood for a polycrystal. The energies were measured hot, and ours are at 0 K. Works of separation are unchecked.", "our_tests": "These are of samples from all our crystals. Of 62 boundaries searched again, about three times as long and from other seeds, 4 fell by 3 to 5% in energy and no other by over 1%. In 30, grains 1.7 times as thick changed the energy by 1.3% on average (at most 6.5%), and the excess volume by 0.03 Å (10% of its mean). Relaxing 13 again, with no symmetry and the program's own tolerances and test for saddles, left 12 within 0.5%, while one grain of the other transformed. On six, VASP's r²SCAN was within 3% of our DFT code's in the work of separation, and in the energy within 4%, or 0.003 J/m² for a twin of 0.02.", "geometry": {"relation": "The upper grain is the lower one turned by 180° about the boundary's normal.", "disorientation_deg": 29, "lower_grain's_directions": {"x": "[1-100]", "y": "[22-4-1]"}, "r²SCAN_lattice_constants_A": [2.704, 2.704, 4.262], "in_series": ["symmetric tilt about [1-100], at 29° (the tilt angle, which is 0° on (0001))"]}, "boundary_energy_J_m2": {"r²SCAN": 2.084, "PBEsol": 2.226, "RPBE": 1.904}, "work_of_separation_J_m2": {"r²SCAN": 4.33, "PBEsol": 4.64, "RPBE": 3.55}, "agreement": "The methods agree on the sign of the boundary's energy, and span 15% of r²SCAN's value. The methods agree on the sign of the work of separation, and span 25% of r²SCAN's value.", "r²SCAN_plain_faces": {"about": "r²SCAN relaxed the perfect crystal's slab, 14 Å thick or more and in its smallest repeat, at the flat cut on this plane that the potential found weakest. Where the grains' planes differ, it's the mean of their two slabs. The work to those faces is the work of that cleaving less the boundary's energy.", "work_of_cleaving_the_perfect_crystal_J_m2": 6.42, "work_of_separation_to_those_faces_J_m2": 4.34}, "r²SCAN_form": {"about": "A bond joins atoms within 3.24 Å. An atom is disturbed if its nearest shells, of twelve or more atoms, lie, as a root mean square, over a tenth of the shortest bond from their places in either grain. A hole's radius is the distance from its middle to the nearest nucleus. Counts are for one boundary.", "excess_volume_A3_per_A2": 0.28, "repeat_in_coincidence_cells": 1, "repeat's_area_A2": 78.6, "the_boundary's_plane_is": "no mirror or glide plane", "disturbed_atoms_per_nm2": 35.6, "net_bonds_missing_per_nm2": 22.9, "bonds_cut_in_separation_per_nm2": 38.2, "shortest_distances_A": {"bicrystal": {"Ru–Ru": 2.43}, "bulk": {"Ru–Ru": 2.64}}, "roomiest_hole's_radius_A": {"bicrystal": 2.17, "bulk": 1.89}}, "r²SCAN_sites": {"about": "The 12 most disturbed of the boundary's unlike sites, and then the bulk's.", "columns": ["element", "height_over_the_boundary_A", "in_each_repeat", "bonds", "shortest_bond_A", "mean_bond_A", "voronoi_volume_A3", "bader_charge_e"], "rows": [["Ru", 1.04, 2, 9, 2.43, 2.56, 13.5, -0.06], ["Ru", 0.05, 2, 9, 2.48, 2.55, 13.5, -0.06], ["Ru", 1.12, 2, 11, 2.59, 2.69, 14.7, -0.03], ["Ru", 2.18, 2, 11, 2.53, 2.68, 14.2, -0.02], ["Ru", 0.09, 2, 11, 2.6, 2.7, 15.0, -0.03], ["Ru", 1.83, 2, 11, 2.51, 2.67, 14.4, -0.01], ["Ru", 2.51, 2, 11, 2.56, 2.69, 14.6, -0.01], ["Ru", 1.52, 2, 11, 2.49, 2.68, 14.4, 0.01], ["Ru", 0.54, 2, 10, 2.43, 2.64, 14.4, 0.02], ["Ru", 1.45, 2, 11, 2.57, 2.71, 14.9, -0.01], ["Ru", 0.88, 2, 11, 2.51, 2.66, 14.0, 0.0], ["Ru", 2.9, 2, 11, 2.59, 2.68, 14.6, 0.02], ["Ru", "bulk", null, 12, 2.64, 2.67, 13.5, 0.0]]}, "r²SCAN_other_forms": [{"repeat_in_coincidence_cells": 1, "boundary_energy_J_m2": 2.153, "excess_volume_A3_per_A2": 0.31}, {"repeat_in_coincidence_cells": 1, "boundary_energy_J_m2": 2.219, "excess_volume_A3_per_A2": 0.32}], "r²SCAN_structure": {"about": "The relaxed bicrystal, in Cartesian Å. One boundary lies at z = 14.02, and the other at about 0.", "cell": [[4.684, 0.0, 0.0], [0.0, 16.775, 0.0], [0.0, 0.0, 28.038]], "atoms": ["Ru 3.11 1.91 0.05", "Ru 0.77 3.15 0.09", "Ru 3.19 4.34 0.54", "Ru 0.70 5.72 0.88", "Ru 2.39 14.35 1.04", "Ru 3.15 7.16 1.11", "Ru 0.05 15.57 1.12", "Ru 0.75 8.38 1.45", "Ru 2.32 0.02 1.52", "Ru 3.14 9.76 1.83", "Ru 0.05 1.30 1.91", "Ru 0.67 11.07 2.18", "Ru 2.30 2.67 2.29", "Ru 3.14 12.33 2.51", "Ru 0.01 3.93 2.58", "Ru 2.34 5.28 2.87", "Ru 0.73 13.65 2.90", "Ru 4.67 6.57 3.23", "Ru 3.16 15.01 3.31", "Ru 2.33 7.88 3.52", "Ru 0.79 16.27 3.60", "Ru 0.01 9.19 3.88", "Ru 3.13 0.81 3.94", "Ru 2.34 10.52 4.21", "Ru 0.76 2.10 4.29", "Ru 4.67 11.83 4.59", "Ru 3.12 3.44 4.62", "Ru 2.33 13.13 4.93", "Ru 0.77 4.73 4.95", "Ru 3.12 6.05 5.27", "Ru 0.01 14.43 5.31", "Ru 0.78 7.35 5.60", "Ru 2.34 15.75 5.66", "Ru 3.12 8.67 5.91", "Ru 0.00 0.26 6.03", "Ru 0.78 9.98 6.27", "Ru 2.34 1.57 6.35", "Ru 3.12 11.29 6.65", "Ru 4.68 2.88 6.68", "Ru 0.78 12.58 7.01", "Ru 2.33 4.19 7.01", "Ru 4.68 5.51 7.34", "Ru 3.12 13.88 7.37", "Ru 2.34 6.82 7.67", "Ru 0.78 15.19 7.75", "Ru 0.00 8.13 7.99", "Ru 3.12 16.49 8.11", "Ru 2.34 9.41 8.36", "Ru 0.78 1.03 8.42", "Ru 0.01 10.73 8.71", "Ru 3.12 2.34 8.75", "Ru 0.77 3.65 9.07", "Ru 2.33 12.03 9.09", "Ru 3.12 4.95 9.39", "Ru 4.67 13.33 9.42", "Ru 0.76 6.28 9.73", "Ru 2.34 14.64 9.80", "Ru 3.13 7.58 10.07", "Ru 0.01 15.98 10.14", "Ru 0.79 8.89 10.42", "Ru 2.33 0.50 10.50", "Ru 3.16 10.15 10.71", "Ru 4.67 1.82 10.79", "Ru 0.73 11.51 11.12", "Ru 2.34 3.11 11.14", "Ru 0.01 4.46 11.44", "Ru 3.14 12.84 11.51", "Ru 2.30 5.72 11.73", "Ru 0.67 14.09 11.84", "Ru 0.05 7.08 12.11", "Ru 3.14 15.41 12.19", "Ru 2.32 8.37 12.50", "Ru 0.75 0.01 12.57", "Ru 0.05 9.59 12.90", "Ru 3.15 1.22 12.91", "Ru 2.39 10.81 12.98", "Ru 0.70 2.67 13.14", "Ru 3.19 4.04 13.48", "Ru 0.77 5.24 13.93", "Ru 3.11 6.48 13.96", "Ru 1.57 14.87 14.07", "Ru 3.91 13.62 14.11", "Ru 1.50 12.43 14.56", "Ru 3.99 11.05 14.90", "Ru 2.30 2.42 15.06", "Ru 1.54 9.61 15.13", "Ru 4.63 1.20 15.14", "Ru 3.94 8.39 15.47", "Ru 2.37 16.76 15.54", "Ru 1.54 7.02 15.85", "Ru 4.63 15.47 15.93", "Ru 4.01 5.70 16.20", "Ru 2.38 14.10 16.31", "Ru 1.54 4.45 16.53", "Ru 4.68 12.84 16.60", "Ru 2.34 11.50 16.89", "Ru 3.95 3.13 16.92", "Ru 0.01 10.20 17.25", "Ru 1.52 1.76 17.33", "Ru 2.36 8.89 17.54", "Ru 3.89 0.50 17.62", "Ru 4.67 7.59 17.89", "Ru 1.55 15.96 17.96", "Ru 2.34 6.26 18.23", "Ru 3.92 14.67 18.31", "Ru 0.01 4.95 18.61", "Ru 1.56 13.34 18.64", "Ru 2.35 3.65 18.95", "Ru 3.91 12.04 18.97", "Ru 1.57 10.72 19.28", "Ru 4.67 2.34 19.33", "Ru 3.90 9.42 19.62", "Ru 2.35 1.02 19.68", "Ru 1.56 8.11 19.93", "Ru 4.68 16.52 20.05", "Ru 3.91 6.80 20.29", "Ru 2.35 15.20 20.37", "Ru 1.57 5.49 20.66", "Ru 0.01 13.90 20.70", "Ru 3.90 4.19 21.03", "Ru 2.35 12.58 21.03", "Ru 0.01 11.27 21.36", "Ru 1.57 2.90 21.39", "Ru 2.35 9.96 21.69", "Ru 3.91 1.59 21.77", "Ru 4.68 8.65 22.01", "Ru 1.56 0.28 22.13", "Ru 2.35 7.37 22.38", "Ru 3.90 15.74 22.43", "Ru 4.67 6.04 22.73", "Ru 1.57 14.44 22.77", "Ru 3.91 13.12 23.09", "Ru 2.35 4.74 23.11", "Ru 1.56 11.82 23.41", "Ru 0.01 3.44 23.44", "Ru 3.92 10.49 23.75", "Ru 2.34 2.13 23.82", "Ru 1.55 9.20 24.09", "Ru 4.67 0.80 24.16", "Ru 3.89 7.89 24.44", "Ru 2.36 16.27 24.52", "Ru 1.52 6.63 24.73", "Ru 0.01 14.96 24.81", "Ru 3.95 5.26 25.14", "Ru 2.34 13.66 25.16", "Ru 4.68 12.32 25.46", "Ru 1.54 3.94 25.53", "Ru 2.38 11.06 25.74", "Ru 4.01 2.68 25.85", "Ru 4.63 9.69 26.13", "Ru 1.54 1.37 26.20", "Ru 2.37 8.40 26.52", "Ru 3.94 16.77 26.58", "Ru 4.63 7.19 26.92", "Ru 1.54 15.55 26.93", "Ru 2.30 5.97 27.00", "Ru 3.99 14.11 27.16", "Ru 1.50 12.73 27.50", "Ru 3.91 11.54 27.94", "Ru 1.57 10.30 27.98"]}, "notes_on_the_results": {"doubts": ["In r²SCAN the cleaved cell is spin-polarised."]}, "run_times": ["search for the boundary's low forms, on the learned potential NEP89 (in LAMMPS) and the learned potential PET-MAD, 2 runs: 989 to 1,610 s each on 16 vCPUs (AMD EPYC).", "r²SCAN relaxation of the bulk, in our DFT code (2 atoms): 21 s on 16 vCPUs (AMD EPYC).", "r²SCAN relaxation of one form of the boundary, with single points of it and of the perfect crystal, in our DFT code, 3 runs (156 to 160 atoms): 354 to 629 s each on 32 vCPUs (AMD EPYC, Intel Xeon).", "r²SCAN single points of the bicrystal and the perfect crystal, in our DFT code (160 atoms): 6,027 s on 32 vCPUs (Intel Xeon).", "search for the weakest cut, on the learned potential PET-MAD (160 atoms): 178 s on 16 vCPUs (AMD EPYC).", "r²SCAN relaxation and single point of the cleaved cell, in our DFT code, 2 runs (160 atoms): 5,514 to 19,531 s each on 32 vCPUs (AMD EPYC, Intel Xeon).", "PBEsol relaxation of the bulk, in our DFT code (2 atoms): 17 s on 16 vCPUs (AMD EPYC).", "PBEsol single points of the bicrystal and the perfect crystal, in our DFT code (160 atoms): 73 s on one H100.", "PBEsol single point of the cleaved cell, in our DFT code (160 atoms): 51 s on one H100.", "RPBE relaxation of the bulk, in our DFT code (2 atoms): 17 s on 16 vCPUs (AMD EPYC).", "RPBE single points of the bicrystal and the perfect crystal, in our DFT code (160 atoms): 75 s on one H100.", "RPBE single point of the cleaved cell, in our DFT code (160 atoms): 52 s on one H100.", "r²SCAN single points of the bicrystal and the perfect crystal, in our DFT code, 2 runs (156 to 160 atoms): 77 to 82 s each on one H100.", "search for the perfect crystal's weakest flat cut, on the learned potential PET-MAD (82 atoms): 40 s on 8 vCPUs (AMD EPYC).", "r²SCAN relaxation and single point of the cleaved cell, in our DFT code (82 atoms): 118 s on one H100."]}